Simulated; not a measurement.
{"formula": "FePdCl5", "space_group": "C2/c", "property": "one free layer's structure and bands, and the energy to peel it off the crystal", "method": {"name": "r²SCAN+U+rVV10 (U = 2.5 eV on Fe), with HSE06 for the gap that is marked so", "program": "dft", "known_error": "Layers with moments or a Hubbard U are all but untested against measurement, and in our tests of r²SCAN+rVV10 on others its exfoliation energies lay within the wide scatter of measurements for three crystals and 35% under the one measurement for a fourth, the gaps of 11 monolayers were on average a fifth narrower than tunnelling spectra give on a substrate (which itself narrows them), and the ionisation energies of three dichalcogenides were within 0.15 eV of the usual values on a substrate, so that with the narrow gaps their affinities came out 0.4 to 0.6 eV too large, while wide-gap BN's ionisation energy was 1.5 eV too small. Those tests were all without HSE06."}, "notes": ["Energies are for each Å² that the layer has in the crystal.", "Here k is in the reciprocal vectors of the layer's cell.", "The layer's gap and levels depend on the Hubbard U, and on the program: in our tests on three such layers, two programs' gaps differed by 0.03 to 0.5 eV.", "The layer's values leave out spin–orbit coupling.", "The free layer keeps the order of spins that it has within the crystal, and no other was tried.", "The shortest contact between the crystal's layers is Cl–Cl.", "The layer was relaxed with about 14 Å of vacuum between its images, keeping its symmetry, and wasn't tested for distortions or unstable vibrations. Its cell is converged to about 0.3% by its stress, with any steps made between relaxations in fixed cells.", "The space group and the ground state are the bulk crystal's, as are the sizes of the errors in the later notes, though their warnings about the method hold for the layer too.", "The remaining notes are on the crystal's structure and ground state.", "In our tests on five chlorides and bromides, the gap in r²SCAN with a U was up to 1.5 eV too narrow.", "r²SCAN+U+rVV10 can choose the wrong magnetic order, or give one to a crystal that really has none."], "caution": "Some of these results are doubtful; see the notes after them.", "values": {"exfoliation_energy_meV_per_Å2": 12.8, "exfoliation_energy_meV_per_atom": 59, "exfoliation_energy_without_relaxing_the_layer_meV_per_Å2": 15.8, "layer_band_gap_eV": 1.5, "layer_gap_is_direct": null, "layer_least_direct_gap_eV": 1.58, "layer_least_direct_gap_at": "Γ", "layer_band_gap_hse06_eV": 2.59, "layer_ionisation_energy_eV": 7.83, "layer_electron_affinity_eV": 6.33, "layer_magnetic_order": "antiferromagnetic", "layer_thickness_between_outermost_nuclei_Å": 5.43, "layer_strain_when_freed_percent": {"least": -11.4, "greatest": 0.5}, "layer_spacing_in_the_crystal_Å": 5.72, "shortest_contact_between_layers_Å": 3.27}, "structure": {"free_layer": {"layer_group_in_its_standard_setting": "p112/a", "cell": {"a": 7.341, "b": 8.481, "gamma": 113.96}, "columns": ["element", "x", "y", "height_Å", "moment_within_its_sphere_μB"], "atoms": [["Fe", 0.75, 0.0, -1.532, 3.83], ["Fe", 0.25, 0.0, 1.532, -3.83], ["Pd", 0.0, 0.5, 0.0, 0.0], ["Pd", 0.5, 0.5, 0.0, 0.0], ["Cl", 0.5052, 0.9952, -2.717, 0.19], ["Cl", 0.9948, 0.0047, -2.717, 0.19], ["Cl", 0.75, 0.5, -1.404, 0.0], ["Cl", 0.1536, 0.7961, -0.17, -0.09], ["Cl", 0.3464, 0.2039, -0.17, -0.09], ["Cl", 0.6536, 0.7961, 0.17, 0.09], ["Cl", 0.8464, 0.2039, 0.17, 0.09], ["Cl", 0.25, 0.5, 1.404, 0.0], ["Cl", 0.0052, 0.9952, 2.717, -0.19], ["Cl", 0.4948, 0.0047, 2.717, -0.19]], "relaxed_in": "r²SCAN+U+rVV10 (U = 2.5 eV on Fe)"}, "bulk_crystal": {"cell": {"a": 8.591, "b": 11.45, "c": 8.282, "beta": 116.08}, "sites": [["Fe", "4e", 0, 0.3959, 0.25], ["Pd", "4a", 0, 0, 0], ["Cl", "4e", 0, 0.9076, 0.25], ["Cl", "8f", 0.0114, 0.2871, 0.4667], ["Cl", "8f", 0.2081, 0.461, 0.8398]], "relaxed_in": "r²SCAN+U+rVV10 (U = 2.5 eV on Fe)", "starting_structure": "a calculated one from the Alexandria database"}}, "ground_state": {"method": "r²SCAN+U+rVV10", "program": "dft", "energy_above_hull_meV_per_atom": 107, "magnetic_order": "antiferromagnetic"}, "notes_on_the_results": {"notes": ["The layer's gap comes out indirect, with its valence top at k = (0, 0.5) and its conduction bottom at a point near k = (0.39, −0.2), but by under 0.1 eV, too little for the method to settle.", "In HSE06, by the DFT code, at the same positions and without spin–orbit coupling, the layer's gap is 2.59 eV. The crystal's gap in HSE06 is 2.10 eV."]}, "run_times": {"this_property": ["r²SCAN+U+rVV10 single point, 10 runs (spin-polarised): from 18 s (14 atoms, 9 k-points, cell with vacuum) to 62 s (28 atoms, 3×3×3 k-mesh) on 16 vCPUs (Intel Xeon), summing to 6.5 min.", "r²SCAN+U+rVV10 single point (14 atoms, 9 k-points, spin-polarised, cell with vacuum): 48 s on 4 vCPUs (Intel Xeon).", "r²SCAN+U+rVV10 relaxation in a fixed cell, 10 runs (14 atoms, 9 k-points, spin-polarised, cell with vacuum): from 22 s to 89 s (both of those: 5 steps) on 16 vCPUs (Intel Xeon), summing to 6.5 min.", "r²SCAN+U+rVV10 single point with band energies, 2 runs (14 atoms, 9 k-points, spin-polarised, cell with vacuum): 48 s (bands at 43 k-points) and 62 s (bands at 26 k-points) on 16 vCPUs (Intel Xeon).", "HSE06 single point with band energies (14 atoms, 6 k-points, bands at 2 k-points, spin-polarised, cell with vacuum): 80 s on 32 vCPUs (Intel Xeon).", "HSE06 single point (28 atoms, 12 k-points, spin-polarised): 51 s on 32 vCPUs (Intel Xeon).", "Together these used 5.2 vCPU-hours."]}}